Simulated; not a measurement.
{"formula": "CsSmW2O8", "space_group": "P-3m1", "property": "refractive index and optical absorption", "method": {"name": "r²SCAN by independent particles, moved to HSE06's gap, without excitons, local fields, phonons or spin–orbit coupling", "program": "our DFT code", "known_error": "We have no test with 4f electrons held in the core, and in our tests on 54 other crystals with direct gaps over 1.2 eV, it missed the refractive index measured below the gap by 3% on average."}, "notes": ["The 4f electrons of Sm are held in the core, so every transition from or to them is missing, and the real crystal can absorb light below these onsets.", "The onsets share the error of HSE06's gap. In our tests on 35 oxides of early transition metals to which it gave over 4 eV, HSE06's gap was always wider than the measured one, mostly an edge of absorption, by 1.0 eV on average.", "The remaining notes are on the crystal's structure and ground state.", "Sm is calculated as trivalent, with its 4f electrons held in the core, so their moment and levels are left out. Its PAW file is pslibrary's, regenerated with an added f projector that was set by agreement with VASP.", "Sm's empty 4f level may really lie below the conduction band, and narrow the gap.", "The gap in r²SCAN is usually too narrow, unless a real 4f level lies inside it.", "With spin–orbit coupling a gap in r²SCAN is usually too narrow, so it needn't be nearer the real one than the gap without.", "The ground state's values with spin–orbit coupling are our DFT code's without it, plus the changes that VASP finds in r²SCAN, since our DFT code can't add it with our PAW files that hold 4f electrons in the core."], "caution": "Some of these results are doubtful; see the notes after them.", "values": {"refractive_index_at_long_wavelengths": 1.7, "electronic_permittivity": 2.89, "refractive_index_at_589_nm": 1.73, "refractive_index_at_589_nm_by_polarisation": {"across c": 1.71, "along c": 1.75}, "birefringence_at_long_wavelengths": 0.038, "birefringence_at_589_nm": 0.04, "abbe_number": 39, "onset_of_direct_absorption_at_1_per_μm_eV": 6.25, "onset_above_band_gap_eV": 0.1, "onset_of_direct_absorption_at_10_per_μm_eV": 6.47, "direct_absorption_at_589_nm_per_μm": 0, "efficiency_of_an_ideal_solar_cell_0.5_μm_thick_by_direct_absorption_percent": 0.0}, "structure": {"cell": {"a": 6.098, "c": 8.249}, "sites": [["Cs", "1a", 0, 0, 0], ["Sm", "1b", 0, 0, 0.5], ["W", "2d", "1/3", "2/3", 0.2584], ["O", "2d", "1/3", "2/3", 0.0477], ["O", "6i", 0.1728, 0.8272, 0.3282]], "relaxed_in": "r²SCAN", "starting_structure": "a calculated one from the Open Quantum Materials Database"}, "ground_state": {"method": "r²SCAN", "program": "our DFT code", "energy_above_hull_meV_per_atom": 44, "magnetic_order_without_4f_moments": "none"}, "notes_on_the_results": {"notes": ["Every transition is moved up by 1.07 eV, which makes the least direct gap 6.25 eV, as in HSE06. The band gap in HSE06 is 6.16 eV, and without phonons nothing is absorbed between the two.", "The transition across r²SCAN's least direct gap, at Γ, is allowed: its Kane energy 2|p|²/m is 1.04 eV, as a mean over polarisations (0.49 across c and 2.2 along c). Several states lie at each end, and the Kane energy is summed over those at one end.", "The polarisations' onsets lie close together: their spread, from where one reaches 1 per μm to where all do, is 0.01 eV.", "Up to 13 eV, the mean ε₂, smoothed by 0.1 eV, has peaks of 4.8 at 7.1 eV, 3.0 at 9.5 eV, 3.7 at 11.1 eV and 2.5 at 12.4 eV.", "Spin–orbit coupling, which is left out, narrows the least direct gap by an estimated 0.14 eV, and may move the onsets by as much.", "The remaining notes are on the crystal's structure and ground state.", "The crystal lies 44 meV per atom above another structure of this formula, one from the Materials Project in space group C2/c.", "The ground state's band edges weren't searched for again with spin–orbit coupling, so its gap with that may be too wide."]}, "run_times": {"this_property": ["Our DFT code, HSE06 single point with band energies (12 atoms, 18 k-points, bands at 3 k-points): 59 s on 16 vCPUs (Intel Xeon).", "Our DFT code, r²SCAN single point with independent-particle optics (12 atoms, 100 k-points, 114 bands, k·p interpolation between the k-points): 69 s on 4 vCPUs (Intel Xeon).", "Our DFT code, r²SCAN single point with independent-particle optics (12 atoms, 100 k-points, 1 k-point for the optics, 45 empty bands): 23 s on 4 vCPUs (Intel Xeon).", "Together these used 22 vCPU-minutes."]}}